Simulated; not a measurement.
{"formula": "Ca2LaTaO6", "space_group": "R-3", "property": "band gap", "method": {"name": "HSE06, without phonons or spin–orbit coupling, but for the values that name the coupling", "program": "dft"}, "notes": ["HSE06's band edges were sought on its k-mesh, at points where the ground state's bands lie at or near their edges, and where its own levels pointed to a narrower gap. So a place that symmetry doesn't fix is usually taken from those bands, and is only rough.", "The change that spin–orbit coupling makes to the gap is from HSE06 made self-consistent with it.", "Coordinates of k are in the reciprocal axes of the conventional cell."], "structure": {"cell": {"a": 5.926, "c": 14.256}, "sites": [["Ca", "6c", 0, 0, 0.2792], ["La", "3a", 0, 0, 0], ["Ta", "3b", 0, 0, 0.5], ["O", "18f", 0.0226, 0.2814, 0.584]], "relaxed_in": "r²SCAN", "starting_structure": "a calculated one from the Alexandria database"}, "values": {"band_gap_eV": 5.34, "gap_type": "indirect", "valence_top_at": "near k = (0.43, 0, 0.86)", "conduction_bottom_at": "Γ", "least_direct_gap_eV": 5.54, "least_direct_gap_at": "Γ", "band_gap_with_spin_orbit_eV": 5.33, "least_direct_gap_with_spin_orbit_eV": 5.52}, "ground_state": {"method": "r²SCAN", "program": "dft", "energy_above_hull_meV_per_atom": 89, "band_gap_eV": 4.31, "band_gap_with_spin_orbit_eV": 4.29, "magnetic_order": "none"}, "notes_on_the_results": {"notes": ["The remaining notes are on the crystal's structure and ground state.", "The crystal lies 89 meV per atom above another structure of this formula, one from the Materials Project in space group Pc."], "on_the_method": {"known_error": "In our tests on 35 oxides of early transition metals to which it gave over 4 eV, HSE06's gap was always wider than the measured one, mostly an edge of absorption, by 1.0 eV on average."}}, "run_times": {"this_property": ["HSE06 single point with band energies, 2 runs (10 atoms): 7 s (3×3×3 k-mesh, bands at 1 k-point) and 11 s (50 k-points, bands at 4 k-points) on 16 vCPUs (AMD EPYC).", "HSE06+SOC single point with band energies (10 atoms, 3×3×3 k-mesh, bands at 1 k-point): 27 s on 16 vCPUs (AMD EPYC).", "Together these used 12 vCPU-minutes."]}}